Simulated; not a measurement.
{"formula": "SrGeO3", "space_group": "C2/c", "property": "elastic stiffness", "method": {"name": "r²SCAN, from the stresses under strains of about 1% with the atoms relaxed, at 0 K", "program": "dft", "known_error": "In our tests of r²SCAN on semiconductors and insulators without moments, the bulk modulus was typically 6% from the measured one (167 crystals), and the shear modulus 4%, mostly too high (57)."}, "notes": ["The constants are the independent ones, in Voigt's notation, with x along a and y in the plane of a and b.", "The first three moduli are a polycrystal's, as Hill's means of Reuss's and Voigt's bounds, and they give the sound speeds and the Debye temperature. The hydrostatic bulk modulus is a single crystal's, in the limit of zero pressure. The minimum conductivity is Cahill's estimate of what vibrations alone would carry in the same solid fully disordered, at high temperature, and isn't the crystal's.", "An elastically stable crystal can still have unstable vibrations.", "The remaining notes are on the crystal's structure and ground state.", "The gap in r²SCAN is typically 20 to 30% too narrow, by our tests."], "structure": {"cell": {"a": 12.562, "b": 7.273, "c": 11.265, "beta": 111.34}, "sites": [["Sr", "4c", 0.25, 0.25, 0], ["Sr", "8f", 0.0858, 0.2437, 0.4993], ["Ge", "4e", 0, 0.8433, 0.25], ["Ge", "8f", 0.1295, 0.4525, 0.2463], ["O", "4e", 0, 0.3504, 0.25], ["O", "8f", 0.0506, 0.0612, 0.899], ["O", "8f", 0.1161, 0.3011, 0.7486], ["O", "8f", 0.1251, 0.4066, 0.0951], ["O", "8f", 0.2276, 0.4038, 0.3944]], "relaxed_in": "r²SCAN", "starting_structure": "a measured one from the Crystallography Open Database"}, "values": {"bulk_modulus_GPa": 70.9, "shear_modulus_GPa": 38.2, "young_modulus_GPa": 97.2, "poisson_ratio": 0.27, "elastically_stable": true, "elastic_constants_GPa": {"C11": 99.9, "C12": 39.7, "C13": 60.0, "C22": 98.0, "C23": 61.1, "C33": 140, "C44": 53.6, "C55": 54.4, "C66": 33.3, "C15": -0.5, "C25": -2.6, "C35": 3.6, "C46": 0.6}, "density_g_per_cm3": 4.33, "hydrostatic_bulk_modulus_GPa": 68.5, "bulk_modulus_bounds_GPa": [68.5, 73.3], "shear_modulus_bounds_GPa": [36.4, 40.1], "universal_anisotropy_index": 0.58, "bulk_over_shear_modulus": 1.85, "young_moduli_along_x_y_z_GPa": [71.6, 68.7, 87.0], "linear_compressibilities_along_x_y_z_per_TPa": [6.5, 6.69, 1.43], "longitudinal_sound_speed_km_per_s": 5.31, "transverse_sound_speed_km_per_s": 2.97, "mean_sound_speed_km_per_s": 3.31, "debye_temperature_K": 391, "minimum_lattice_thermal_conductivity_W_per_m_K": 0.99}, "measured": ["Measured on SrGeO3 (Pm-3m): bulk modulus 194 GPa (powder X-ray diffraction in a diamond anvil cell).", "Measured on SrGeO3 (Pm-3m): bulk modulus 203 GPa (powder, synchrotron X-ray diffraction at 22-55 GPa).", "Measured on SrGeO3 (triclinic, P-1): density 4.47 g/cm³ (direct density measurement)."], "ground_state": {"method": "r²SCAN", "program": "dft", "energy_above_hull_meV_per_atom": 0, "magnetic_order": "none"}, "run_times": {"this_property": ["r²SCAN relaxation in a fixed cell for the elastic constants, 9 runs (30 atoms, 48 k-points): from 52 s to 2.6 min (both of those: 6 steps) on 16 vCPUs, summing to 15 min."]}}